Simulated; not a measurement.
{"formula": "Ti2TlC", "space_group": "P6_3/mmc", "property": "plasma frequency and Fermi velocity", "method": {"name": "r²SCAN", "program": "The DFT code and BoltzTraP2 26.3.1", "known_error": "In our tests on 28 metals, its plasma frequencies missed the measured ones by 13% in the median and were mostly too high, most of all in the magnets Fe and FeSn, at 1.7 and 2.6 times the measured."}, "notes": ["BoltzTraP2 interpolated the bands from 144 irreducible k-points. The sums over the Fermi surface are at 300 K, without spin–orbit coupling. The plasma frequency is Drude's, unscreened. All electrons are taken to have one mean free path λ, which isn't calculated. Correlations that make electrons heavier are left out."], "structure": {"cell": {"a": 3.161, "c": 14.119}, "sites": [["Ti", "4f", "1/3", "2/3", 0.5777], ["Tl", "2c", "1/3", "2/3", 0.25], ["C", "2a", 0, 0, 0]], "relaxed_in": "r²SCAN", "starting_structure": "a calculated one from the Materials Project"}, "values": {"plasma_frequency_eV": 3.56, "rms_fermi_velocity_1e5_m_per_s": 5.17, "resistivity_times_mean_free_path_1e-16_ohm_m2": 20.9, "lowest_plasma_frequency_eV": 1.69, "highest_plasma_frequency_eV": 4.19, "resistivity_times_mean_free_path_along_best_axis_1e-16_ohm_m2": 15.2, "resistivity_times_mean_free_path_along_worst_axis_1e-16_ohm_m2": 83.7}, "ground_state": {"method": "r²SCAN", "program": "dft", "energy_above_hull_meV_per_atom": 0, "magnetic_order": "none"}, "notes_on_the_results": {"notes": ["The plasma frequency is 4.19 eV in the ab plane and 1.69 along c, with a root mean square of 3.56.", "The resistivity times λ is 15.2 × 10⁻¹⁶ Ω m² in the ab plane and 83.7 along c, with a harmonic mean of 20.9."]}, "run_times": {"this_property": ["r²SCAN single point with band energies, 2 runs (8 atoms, 441 k-points): 11 s (bands at 81 k-points) and 13 s (bands at 144 k-points) on 4 vCPUs (AMD EPYC).", "r²SCAN single point with band energies (8 atoms, 441 k-points, bands at 320 k-points): 9 s on 16 vCPUs (AMD EPYC).", "BoltzTraP2, band interpolation and Boltzmann transport, 2 runs (8 atoms, 5 bands): 5 s (81 irreducible k-points) and 7 s (144 irreducible k-points) on 4 vCPUs (Intel Xeon).", "Together these used 4.8 vCPU-minutes."]}}